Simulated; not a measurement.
{"formula": "AlSnTaO6", "space_group": "P-31c", "property": "elastic stiffness", "method": {"name": "r²SCAN, from the stresses under strains of about 1% with the atoms relaxed, at 0 K", "program": "dft", "known_error": "In our tests of r²SCAN on semiconductors and insulators without moments, the bulk modulus was typically 6% from the measured one (167 crystals), and the shear modulus 4%, mostly too high (57)."}, "notes": ["The constants are the independent ones, in Voigt's notation, with x along a and y in the plane of a and b.", "The first three moduli are a polycrystal's, as Hill's means of Reuss's and Voigt's bounds, and they give the sound speeds and the Debye temperature. The hydrostatic bulk modulus is a single crystal's, in the limit of zero pressure. The minimum conductivity is Cahill's estimate of what vibrations alone would carry in the same solid fully disordered, at high temperature, and isn't the crystal's.", "An elastically stable crystal can still have unstable vibrations.", "The values leave out spin–orbit coupling.", "The remaining notes are on the crystal's structure and ground state.", "In a wide-gap oxide of Ti, V, Nb, Ta, Mo or W, the gap in r²SCAN is typically 0 to 15% below the measured edge of absorption, by our tests."], "structure": {"cell": {"a": 4.996, "c": 8.906}, "sites": [["Al", "2c", "1/3", "2/3", 0.25], ["Sn", "2b", 0, 0, 0], ["Ta", "2d", "2/3", "1/3", 0.25], ["O", "12i", 0.0108, 0.35, 0.1327]], "relaxed_in": "r²SCAN", "starting_structure": "a calculated one from the Alexandria database"}, "values": {"bulk_modulus_GPa": 221, "shear_modulus_GPa": 120, "young_modulus_GPa": 305, "poisson_ratio": 0.27, "elastically_stable": true, "elastic_constants_GPa": {"C11": 407, "C12": 156, "C13": 147, "C33": 302, "C44": 129, "C15": 4.4}, "density_g_per_cm3": 7.29, "hydrostatic_bulk_modulus_GPa": 219, "bulk_modulus_bounds_GPa": [219, 224], "shear_modulus_bounds_GPa": [119, 121], "universal_anisotropy_index": 0.11, "bulk_over_shear_modulus": 1.85, "young_moduli_along_x_y_z_GPa": [314, 314, 226], "linear_compressibilities_along_x_y_z_per_TPa": [1.22, 1.22, 2.12], "longitudinal_sound_speed_km_per_s": 7.23, "transverse_sound_speed_km_per_s": 4.05, "mean_sound_speed_km_per_s": 4.51, "debye_temperature_K": 610, "minimum_lattice_thermal_conductivity_W_per_m_K": 1.8}, "ground_state": {"method": "r²SCAN", "program": "dft", "energy_above_hull_meV_per_atom": 72, "magnetic_order": "none"}, "run_times": {"this_property": ["r²SCAN relaxation in a fixed cell for the elastic constants, 5 runs (18 atoms, 144 k-points): from 6 s (1 step) to 16 s (5 steps) on 16 vCPUs (AMD EPYC), summing to 60 s."]}}